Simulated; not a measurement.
{"formula": "V4Ni15Cu", "space_group": "P4/mmm", "property": "magnetic ground state among collinear orders", "method": {"name": "r²SCAN", "program": "dft", "known_error": "On metals of V to Ni other than oxides and halides in our tests, it told rightly whether a magnet has a net moment or is an antiferromagnet in 82 of 96, made strong magnets' net moments 14% too large on average, and gave moments to 13 of 22 that have no magnetic order. Its competing phases and elements may have used any of our builds. Put on one zero, their energies agreed within 0.13 meV per atom in nine of ten, but about one magnetic run in fifty ended in another state."}, "notes": ["The moments are spins alone, and a site's is that within a sphere whose radius is about 0.4 of its atom's shortest bond.", "A label such as V1 counts that element's sites, in the structure's order.", "Plain r²SCAN's moments in the antiferromagnetic metals that we tested were about right where the measured ones are large, but 1 to 2 μB too high where those are about 2 μB or less. Plain r²SCAN also gives moments, small or large, to many metals that have no magnetic order."], "caution": "Some of these results are doubtful; see the notes after them.", "structure": {"cell": {"a": 3.519, "c": 17.546}, "sites": [["V", "2g", 0, 0, 0.1934], ["V", "2g", 0, 0, 0.3986], ["Ni", "1c", 0.5, 0.5, 0], ["Ni", "2e", 0, 0.5, 0.5], ["Ni", "2h", 0.5, 0.5, 0.2006], ["Ni", "2h", 0.5, 0.5, 0.3995], ["Ni", "4i", 0, 0.5, 0.1014], ["Ni", "4i", 0, 0.5, 0.2988], ["Cu", "1a", 0, 0, 0]], "relaxed_in": "r²SCAN", "starting_structure": "a calculated one from the Alexandria database"}, "values": {"magnetic_order": "antiferromagnetic", "kind_of_order_is_decided_in_this_method": true, "net_moment_μB_per_formula_unit": 0.0, "site_moments_μB": {"V1": [0.06, -0.06], "V2": [0.95, -0.95]}, "list_of_orders": [{"order": "the ground state's order (spins opposed in all of the V2–V2 pairs at 3.52 Å, all at 3.56 Å and none at 13.99 Å)", "energy_meV_per_magnetic_atom": -14.7}, {"order": "spins opposed in all of the V2–V2 pairs at 3.52 Å, all at 3.56 Å and all at 13.99 Å", "energy_meV_per_magnetic_atom": -14.5}, {"order": "spins opposed in none of the V2–V2 pairs at 3.52 Å, none at 3.56 Å and all at 13.99 Å", "energy_meV_per_magnetic_atom": -1.4}, {"order": "parallel spins", "energy_meV_per_magnetic_atom": 0}]}, "ground_state": {"method": "r²SCAN", "program": "dft", "energy_above_hull_meV_per_atom": 33}, "notes_on_the_results": {"notes": ["By their coarse meshes of k-points, the list's energies can be several meV off.", "Spins are opposed in all of the V2–V2 pairs at 3.52 Å and in all at 3.56 Å.", "This is the lowest state found from 13 collinear starts. The list's distances and energies, per magnetic atom, are from rougher runs with fewer k-points, on the structure relaxed from parallel spins. With the full k-points, and relaxed only where that promised a gain, this state lies 14.8 meV per magnetic atom below parallel spins. Relaxing this order promised next to no gain, so its structure is the one to which the parallel start relaxed. The list leaves out further states, from +29 up. The atoms that count as magnetic here are half of the V."]}}